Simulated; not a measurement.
{"formula": "Ca2Cu", "space_group": "C2/m", "property": "Bader charges", "method": {"name": "r²SCAN, with Bader's analysis of the density", "program": "our DFT code", "known_error": "In our tests on over 100 crystals, our DFT code's and VASP's mean charges of an element differed by 0.01 e in the median, and by about 0.3 e at most, in perchlorates, where our DFT code's match a calculation with all the electrons."}, "notes": ["Sites are numbered by element in the order of the structure's list, and are given only where an element's atoms differ by 0.05 e or more.", "A Bader charge is not an oxidation state: in a salt it's usually smaller, and in an alloy it also counts how the atoms share the space.", "Our own script averages the atoms' charges, and gives any maximum of the density on a bond between two like atoms of a non-metal or metalloid to those atoms.", "Electrons between the atoms, as in an electride, count as an atom's unless the density has a maximum there."], "values": {"mean_charges_e": {"Ca": 1.01, "Cu": -1.87}, "charges_of_unlike_sites_e": {"Ca1": 0.9, "Ca2": 1.12}, "mean_basin_volumes_Å3": {"Ca": 23.7, "Cu": 41.1}, "electrons_outside_the_atoms_per_formula_unit": 0.14}, "structure": {"cell": {"a": 14.836, "b": 4.149, "c": 6.061, "beta": 101.02}, "sites": [["Ca", "4i", 0.0856, 0, 0.2908], ["Ca", "4i", 0.341, 0, 0.1783], ["Cu", "4i", 0.2651, 0, 0.6109]], "relaxed_in": "r²SCAN", "starting_structure": "a calculated one from the Open Quantum Materials Database"}, "ground_state": {"method": "r²SCAN", "program": "our DFT code", "energy_above_hull_meV_per_atom": 0, "magnetic_order": "none"}, "notes_on_the_results": {"notes": ["The density has maxima away from the nuclei, whose 0.14 electrons per formula unit belong to no atom.", "The basins leave out 3% of the cell, where the density is under 0.001 electrons per bohr³ or belongs to no atom."]}, "run_times": {"this_property": ["Our DFT code, r²SCAN single point with Bader charges (6 atoms, 540 k-points): 31 s on 4 vCPUs (AMD EPYC)."]}}